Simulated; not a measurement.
{"formula": "C7H12O6", "space_group": "P2_1", "property": "band gap", "method": {"name": "HSE06, without phonons or spin–orbit coupling, but for the values that name the coupling", "program": "dft", "known_error": "In our tests on crystals of molecules or rare-gas atoms, HSE06's gap was 2 to 4.6 eV narrower than our G₀W₀'s and 3.8 narrower than one measured band gap, though 0.3 above one edge of absorption."}, "notes": ["Coordinates of k are in the reciprocal axes of the conventional cell."], "values": {"band_gap_eV": 5.79, "gap_type": "indirect", "valence_top_at": "zone-boundary point k = (0, 0, 0.5)", "conduction_bottom_at": "zone-boundary point k = (0.5, 0, −0.5)", "least_direct_gap_eV": 5.88, "least_direct_gap_at": "zone-boundary point k = (0.5, 0, −0.5)", "band_gap_with_spin_orbit_eV": 5.79}, "structure": {"cell": {"a": 5.499, "b": 7.927, "c": 9.207, "beta": 103.76}, "sites": [["C", "2a", 0.0466, 0, 0.2489], ["C", "2a", 0.123, 0.2077, 0.8132], ["C", "2a", 0.1559, 0.3383, 0.5775], ["C", "2a", 0.1585, 0.3771, 0.7414], ["C", "2a", 0.271, 0.9067, 0.8258], ["C", "2a", 0.3402, 0.0888, 0.8089], ["C", "2a", 0.3671, 0.2187, 0.5698], ["H", "2a", -0.0166, 0.2682, 0.5296], ["H", "2a", 0.0191, 0.1182, 0.3034], ["H", "2a", 0.0523, 0.6518, 0.2502], ["H", "2a", 0.0454, 0.0256, 0.1326], ["H", "2a", 0.1043, 0.8769, 0.738], ["H", "2a", 0.2297, 0.9498, 0.3045], ["H", "2a", 0.2548, 0.2685, 0.0238], ["H", "2a", 0.2288, 0.8889, 0.9346], ["H", "2a", 0.3102, 0.5441, 0.5174], ["H", "2a", 0.4008, 0.5617, 0.8144], ["H", "2a", 0.5053, 0.1248, 0.8956], ["H", "2a", 0.5093, 0.8051, 0.7207], ["O", "2a", 0.0996, 0.223, 0.9613], ["O", "2a", 0.154, 0.4803, 0.4874], ["O", "2a", 0.3992, 0.4387, 0.8168], ["O", "2a", 0.4248, 0.0964, 0.6695], ["O", "2a", 0.4707, 0.7937, 0.8184], ["O", "2a", 0.4831, 0.226, 0.4718]], "relaxed_in": "r²SCAN+rVV10", "starting_structure": "a measured one from the Crystallography Open Database"}, "ground_state": {"method": "r²SCAN+rVV10", "program": "dft", "energy_above_hull_meV_per_atom": 203, "band_gap_eV": 4.46, "magnetic_order": "none"}, "notes_on_the_results": {"notes": ["Spin–orbit coupling doesn't change the gap in r²SCAN on this structure, and so is taken not to change HSE06's.", "The remaining notes are on the crystal's structure and ground state.", "Its volume ends 5% smaller than in the measured structure from which it began. The calculation leaves out thermal and zero-point expansion."]}, "run_times": {"this_property": ["HSE06 single point with band energies (50 atoms, 16 k-points, bands at 4 k-points): 41 s on 16 vCPUs (Intel Xeon).", "r²SCAN single point (50 atoms, 24 k-points): 45 s on 4 vCPUs (Intel Xeon).", "r²SCAN single point (50 atoms, 112 k-points): 27 s on 16 vCPUs (Intel Xeon).", "r²SCAN single point with band energies, 3 runs (50 atoms, 24 k-points): from 9 s (bands at 8 k-points) to 23 s (bands at 77 k-points) on 16 vCPUs (Intel Xeon), summing to 48 s.", "r²SCAN+SOC single point with band energies (50 atoms, 24 k-points, with a search for the band edges over many further k-points): 3.1 min on 16 vCPUs (Intel Xeon).", "Together these used 84 vCPU-minutes.", "Of these, the runs added for a study of the band edges with spin–orbit coupling (methods run: r²SCAN, r²SCAN+SOC) used 73 vCPU-minutes.", "A calculation may also rest on runs that weren't added for it."]}}